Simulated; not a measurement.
{"formula": "RbGeBr2F", "space_group": "P2_1/m", "property": "refractive index and optical absorption", "method": {"name": "r²SCAN+rVV10 by independent particles, moved to HSE06's gap, without excitons, local fields, phonons or spin–orbit coupling", "program": "dft", "known_error": "In our tests on 54 crystals with direct gaps over 1.2 eV, it missed the refractive index measured below the gap by 3% on average, while Abbe numbers were about a quarter too high, and absorption near the edge was often only half the measured."}, "notes": ["The onsets rest on HSE06's gap, which is too narrow in such halides, and leave out excitons, which lower a real edge and so take back part of that error. In our tests on five, that gap lay from 1.5 eV under the measured edge of absorption to 0.3 above it.", "Coordinates of k are in the reciprocal axes of the conventional cell.", "The remaining notes are on the crystal's structure and ground state.", "The gap of a halide in r²SCAN+rVV10 is typically 25 to 35% too narrow, by our tests."], "values": {"refractive_index_at_long_wavelengths": 1.76, "electronic_permittivity": 3.09, "refractive_index_at_589_nm": 1.81, "refractive_index_at_589_nm_by_polarisation": {"at 3° from a": 1.62, "nearly perpendicular to the ab plane": 1.88, "along b": 1.9}, "birefringence_at_long_wavelengths": 0.24, "birefringence_at_589_nm": 0.281, "abbe_number": 21, "onset_of_direct_absorption_at_1_per_μm_eV": 4.5, "onset_above_band_gap_eV": 0.09, "onset_of_direct_absorption_at_10_per_μm_eV": 4.86, "direct_absorption_at_589_nm_per_μm": 0, "efficiency_of_an_ideal_solar_cell_0.5_μm_thick_by_direct_absorption_percent": 0.0}, "structure": {"cell": {"a": 5.444, "b": 8.041, "c": 8.003, "beta": 109.45}, "sites": [["Rb", "2e", 0.1575, 0.25, 0.3136], ["Ge", "2e", 0.5023, 0.25, 0.9335], ["Br", "4f", 0.3509, 0.0166, 0.7056], ["F", "2e", 0.1998, 0.25, 0.9793]], "relaxed_in": "r²SCAN+rVV10", "starting_structure": "a calculated one, made by putting other elements into a structure from the Materials Project or the Crystallography Open Database and relaxing it with the learned potential PET-OMat"}, "ground_state": {"method": "r²SCAN+rVV10", "program": "dft", "energy_above_hull_meV_per_atom": 80, "magnetic_order": "none"}, "notes_on_the_results": {"notes": ["Every transition is moved up by 0.56 eV, which makes the least direct gap 4.49 eV, as in HSE06. The band gap in HSE06 is 4.41 eV, and without phonons nothing is absorbed between the two.", "The transition across r²SCAN+rVV10's least direct gap, at the zone-boundary point k = (0, 0, 0.5), is allowed: its Kane energy 2|p|²/m is 1.89 eV, as a mean over polarisations.", "Some polarisation reaches 1 per μm at 4.49 eV, and at 5.09 eV all of them do, a spread of 0.61 eV. The first polarisation lies nearly perpendicular to the ab plane and the last along a, 83° apart.", "Up to 11 eV, the mean ε₂, smoothed by 0.1 eV, has peaks of 6.2 at 5.7 eV, 3.7 at 7.4 eV and 3.0 at 9.9 eV."]}, "run_times": {"this_property": ["HSE06 single point with band energies (10 atoms, 20 k-points, bands at 7 k-points): 21 s on 16 vCPUs (Intel Xeon).", "r²SCAN+rVV10 single point with independent-particle optics (10 atoms, 48 k-points, 102 bands, k·p interpolation between the k-points): 53 s on 4 vCPUs (Intel Xeon).", "r²SCAN+rVV10 single point with independent-particle optics (10 atoms, 48 k-points, 1 k-point for the optics, 28 empty bands): 36 s on 4 vCPUs (Intel Xeon).", "Together these used 12 vCPU-minutes."]}}